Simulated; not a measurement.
{"formula": "Y2Pt2Si", "space_group": "C2/c", "property": "optical response and colour of a metal", "method": {"name": "r²SCAN", "program": "dft", "known_error": "In our tests on 21 metals, its reflectance near 633 nm missed the measured one by 4 percentage points in the median, but by 19 to 28 in copper, TiN and AuAl₂, and in an earlier test by 38 in VN."}, "notes": ["The spectrum is that of independent particles, without local fields or spin–orbit coupling. The free electrons' damping isn't calculated, but taken as 0.1 eV. The transitions between bands are smeared by 0.1 eV, and their lifetimes, which would smooth peaks and dips, are left out.", "A reflectance is a flat surface's at normal incidence, and the colour is that of its mirror reflection in daylight. They and ε are means over polarisations. The film is free-standing and has that mean ε, and the sunlight is AM1.5G. The sphere is far smaller than the wavelength, and a value for a range is a mean over photon energy.", "The lowest plasmon is taken as the first energy at which ε₁ rises through zero with an ε₂ under 2, or under 5 if that zero is sharp. The strongest peak of energy loss can lie far higher. Over 8 eV ε₁ often grazes zero, so the plasmon can be many eV wide, and another zero could have counted. Its energy hasn't been tested against measurement."], "values": {"unscreened_plasma_energy_of_free_electrons_eV": 2.6, "least_unscreened_plasma_energy_over_polarisations_eV": 2.06, "polarisation_of_plasmon_and_onset": "in the direction in which the crystal conducts best", "lowest_plasmon_eV": 14.79, "interband_onset_eV": null, "reflectance_percent": {"450 nm": 41, "550 nm": 49, "633 nm": 52, "650 nm": 53}, "permittivity_at_633_nm": {"ε1": 0.92, "ε2": 13}, "interband_ε2": {"0.5 eV": 75, "0.75 eV": 59, "1 eV": 38, "1.25 eV": 22, "1.5 eV": 16, "2 eV": 13, "3 eV": 9.3, "5 eV": 8.6}, "colour_CIELAB": {"L*": 75, "a*": -1, "b*": 9, "C*": 9}, "sunlight_absorbed_by_an_opaque_piece_percent": 44, "daylight_through_a_10_nm_film_percent": 32, "width_of_hyperbolic_range_eV": 0.0, "absorption_of_a_small_sphere_in_water_um2_per_um3": {"400 to 700 nm": 21, "700 to 1350 nm": 5.6}, "mean_interband_ε2_from_800_to_2500_nm": 39}, "structure": {"cell": {"a": 9.613, "b": 5.535, "c": 7.733, "beta": 103.78}, "sites": [["Y", "8f", 0.1514, 0.1277, 0.154], ["Pt", "8f", 0.1279, 0.3767, 0.4945], ["Si", "4e", 0, 0.6544, 0.25]], "relaxed_in": "r²SCAN", "starting_structure": "a calculated one from the Alexandria database"}, "ground_state": {"method": "r²SCAN", "program": "dft", "energy_above_hull_meV_per_atom": 102, "magnetic_order": "none"}, "notes_on_the_results": {"notes": ["The free electrons' plasma energy is 2.60 eV (3.0 at 4° from c, 2.7 along b and 2.1 nearly perpendicular to the bc plane). The plasmon is given for light polarised in the direction in which the crystal conducts best. That polarisation's ε₁ first rises through zero at 2.77 eV, but with an ε₂ of 6.6 that is too damped to count as a plasmon. The lowest zero that is sharp, or has little loss, is the plasmon at 14.79 eV.", "Up to 8 eV, the mean ε₂ of the transitions between bands has a local peak of 12 at 4.3 eV. For light polarised in the direction in which the crystal conducts best, the ε₂ of the transitions between bands is already over 1 at 0.3 eV, the lowest energy that is looked at, so no onset is given. A clear window, in which it stays under 1 just above the plasmon, is looked for only where the plasmon lies under 5 eV.", "At 633 nm, by axis, ε is −6.8 + 8.6i along c, −0.92 + 13i along b and 10 + 18i perpendicular to the bc plane. Depending on the polarisation, the reflectance runs from 47 to 61%, a contrast of 14 points.", "The absorption of a small sphere of it in water has no strong, clear peak between 0.5 and 5 eV, but rises to 56 μm² per μm³ by 5 eV. The sphere's plasmon needs ε₁ near −3.5 and a small ε₂.", "From 0.3 eV, the lowest energy that is looked at, to 3.35 eV, ε₁ is negative for one polarisation and positive for another, and that is the widest of several such stretches. But to count as hyperbolic it has to be larger in size than ε₂ in both, and no such range is 0.05 eV wide. Within that stretch it comes nearest at 1.88 eV, where ε is −8.4 + 8.6i at 3° from c and 11 + 17i nearly perpendicular to the bc plane."]}, "run_times": {"this_property": ["r²SCAN single point with independent-particle optics (10 atoms, 300 k-points, 150-point k-mesh for the optics, 162 bands, k·p interpolation between the k-points): 50 s on 16 vCPUs (Intel Xeon)."]}}